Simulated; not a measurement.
{"property": "adsorption energy", "adsorbate": "SiMe3Cl", "adsorbate_name": "chlorotrimethylsilane", "adsorbate_formula": "C3H9ClSi", "surface": "bare α-Al₂O₃(0001)", "series": ["Adsorption of trimethylsilyl compounds, Me3SiX, on bare α-Al₂O₃(0001), changing the group X", "Adsorption of the methylchlorosilanes on bare α-Al₂O₃(0001), changing the number of Cl", "Adsorption of SiMe3Cl on bare oxides, changing the oxide", "Adsorption of SiMe3Cl on bare Al₂O₃, changing its form and face", "Adsorption of SiMe3Cl on α-Al₂O₃(0001), changing how the surface is ended"], "definition": "The energy of the slab with one adsorbate, less those of the relaxed clean slab and the free adsorbate, so that a negative one means binding. It has no zero-point, thermal or spin–orbit term.", "method": "Plane-wave PAW DFT, with a dipole correction and Gaussian smearing of 0.01 eV, extrapolated to none. r²SCAN+rVV10 relaxed the slabs at a cutoff of 570 eV with the Γ point. rev-vdW-DF2, RPBE-D3, HSE06-D3 and ωB97M-V are self-consistent single points on those structures, at 510 eV (570 for ωB97M-V). D3 is the dftd3 library's, with zero damping for RPBE and Becke–Johnson damping for HSE06. The free adsorbate is in a box, at Γ, relaxed from a conformer that the learned potential OrbMol chose. The DFT code's cutoffs are the middle of a smooth edge, and its single points have its search for lower electronic states. The slab's runs have no spin, and that with the adsorbate was tested for a magnetic state.", "slab": "The slab was cut from the bulk crystal, with 4 Al–O₃–Al layers, of which the lowest is held. Its back is bare and relaxed. Its cell has 56 Al and 84 O, and one adsorbate on one side, which is 0.73 per nm².", "search": "The learned potential PET-MAD with D3 and another learned potential proposed poses from 240 starts and 48 further moves. DFT took a few steps in 13 trials, and went on to relax 7. The search was for the whole molecule, and didn't look for its reactions, whose products may lie much lower. Starts were put in contact, so a barrier may lie between the gas and a structure here.", "known_errors": "Against 25 measured energies of small molecules on bare MgO, TiO₂ and ZnO, r²SCAN+rVV10 passed our check. It missed them by 0.12 eV on average (20% of their mean), always binding too strongly, and changes between like cases by 0.08 eV (23%). The other methods' errors in the energies were 9% in rev-vdW-DF2, 17% in RPBE-D3, 24% in HSE06-D3 and 19% in ωB97M-V. None of those adsorbates had Cl or Si, so this case counts as unchecked. In 76 adsorptions of molecules on silicon and, less often, its oxide and nitride, mostly weak ones, the mean differences from our values corrected to CCSD(T) were 8% (0.05 eV) for r²SCAN+rVV10, 10% for rev-vdW-DF2, 12% for ωB97M-V, 15% for RPBE-D3 and 17% for HSE06-D3. In 70 random cases, two searches that were at least as thorough as this one differed by over 0.05 eV in five (by up to 1.2 eV, or about 50%), and in a sixth only one of them found a minimum with the molecule whole. So a lower structure is missed in a few per cent or more. In 25 cases, 1.3 to 2 times the area moved the energy by 0.02 eV on average (1%), and 0.19 at most. In 27 cases on nine crystalline faces, a slab half as thick again moved it by 0.01 eV on average (1%) and 0.08 at most, but on rutile TiO₂(110) the thickness moved it by up to 0.3 eV (12%).", "adsorption_energy_eV": {"r²SCAN+rVV10": -1.13, "rev-vdW-DF2": -1.01, "RPBE-D3": -1.07, "HSE06-D3": -1.31, "ωB97M-V": -1.15}, "agreement": "The 5 functionals agree on the sign. They span 0.30 eV, or 27% of r²SCAN+rVV10's value.", "lower_product_from_another_start": {"about": "So in r²SCAN+rVV10 the whole adsorbate is at best metastable. The barrier to this wasn't calculated and may be high, and other products may lie lower.", "binding": "It is split into C3H9Si (bonded to the surface's O) and Cl (bonded to the surface's Al). Within the adsorbate 1 Si–Cl bond opened. Within the slab 3 Al–O bonds formed.", "energy_from_the_same_zero_eV": {"r²SCAN+rVV10": -2.12, "rev-vdW-DF2": -1.86, "RPBE-D3": -1.94, "HSE06-D3": -2.34, "ωB97M-V": -2.18}}, "log10_of_the_desorption_rate_per_s": {"about": "Only an estimate, which takes the binding energy for the barrier. Its prefactor of 1e16 per second is assumed, and could be off by two or three powers of ten. Each 0.1 eV of error in the energy is about another, and r²SCAN+rVV10 mostly binds too strongly, so the true rate is probably higher, and may lie outside the range. A reaction may come first.", "150 °C": {"r²SCAN+rVV10": 3, "range_over_the_functionals": [0, 4]}, "300 °C": {"r²SCAN+rVV10": 6, "range_over_the_functionals": [4, 7]}}, "in_r²SCAN+rVV10": {"geometry": {"about": "A bond here is a distance within 0.4 Å of the sum of two covalent radii, or 0.3 Å with H.", "binding": "Its Cl is bonded to 1 Al of the surface.", "bonds_to_the_surface": {"adsorbate Cl (which had bonds to 1 Si) to surface Al (which had bonds to 3 O)": {"ang": [2.36], "bond_index_ICOBI": [0.47]}}, "height_of_its_lowest_Cl_over_the_outermost_Al_and_O_ang": 2.75, "its_most_changed_bonds_free_and_adsorbed_ang": {"Si–Cl": [[2.081, 2.169]], "Si–C": [[1.859, 1.842], [1.859, 1.845], [1.859, 1.856]]}, "largest_move_in_the_slab_but_for_H_ang": {"Al": 0.29}, "shortest_distance_to_its_periodic_images_ang": 7.85}, "parts_of_the_energy_eV": {"straining_the_slab": 0.26, "straining_the_adsorbate": 0.09, "joining_the_two_in_those_shapes": -1.48}, "rVV10's_term_within_the_whole_eV": -0.35, "bader_charges_e": {"net_on_the_adsorbate's_atoms": 0.01, "at_its_closest_bonds_before_and_after": {"adsorbate Cl (which had bonds to 1 Si)": [-0.81, -0.82], "surface Al (which had bonds to 3 O)": [2.55, 2.56]}}, "dipole_of_the_free_adsorbate_debye": 2.26, "shift_of_the_vacuum_level_on_adsorption_eV": -0.73, "other_relaxed_structures": [{"binding": "Its C is near enough to the surface's Al for a long or partial bond.", "closest_bonds": ["adsorbate C (which had bonds to 3 H and 1 Si) to surface Al (which had bonds to 3 O), 2.42 Å"], "energy_from_the_same_zero_eV": -0.71}], "structure": {"about": "In Å, from the slab's nearest atom, with z along the outward normal.", "cell_ang": [[12.576, 0.0, 0.0], [-6.288, 10.891, 0.0], [0.0, 0.0, 28.0]], "adsorbate": ["Si 0.62 -2.90 3.69", "C 2.27 -3.56 3.18", "H 3.06 -2.97 3.66", "H 2.39 -4.60 3.48", "H 2.41 -3.50 2.10", "C 0.27 -3.15 5.50", "H 0.95 -2.54 6.09", "H -0.75 -2.86 5.75", "H 0.42 -4.19 5.79", "C 0.22 -1.21 3.09", "H -0.79 -0.92 3.40", "H 0.93 -0.49 3.51", "H 0.28 -1.15 2.00", "Cl -0.85 -4.21 2.78"], "nearest_atoms_of_the_slab": ["O 0.00 0.00 0.00", "Al -0.68 -4.08 0.43", "O 3.53 -3.96 0.00", "O 1.62 -2.03 0.02", "O -0.94 -2.44 -0.01", "O 0.87 -4.65 -0.01", "Al 1.99 -3.56 -0.87", "O -1.96 -5.12 -0.02", "Al 0.22 -1.50 -1.15", "Al -1.58 0.60 0.09", "Al 3.82 -5.62 0.10", "Al 2.92 -0.96 0.02", "O 4.50 -1.55 0.01", "O 2.64 0.71 0.01", "Al 1.12 1.12 -0.86", "O -2.87 -0.48 0.00", "O 2.51 -6.69 0.01"]}}, "orbital_levels_from_the_vacuum_eV": {"about": "A thin slab's edges differ from a thick crystal's, and may be those of either face. An empty level within 1.2 eV of the vacuum is left out.", "r²SCAN+rVV10": {"clean_slab_over_the_whole_zone": {"highest_filled": -6.63, "lowest_empty": -1.29}, "free_adsorbate": {"highest_filled": -7.3}, "with_the_adsorbate_on_the_mesh": {"highest_filled": -5.88, "shares_of_those_on_the_adsorbate": [0.0]}}, "HSE06": {"clean_slab_over_the_whole_zone": {"highest_filled": -7.37}, "free_adsorbate": {"highest_filled": -7.95}, "with_the_adsorbate_on_the_mesh": {"highest_filled": -6.63, "shares_of_those_on_the_adsorbate": [0.0]}}}, "runs_below": "They are those on the slab with its adsorbate, and any that ran out of memory. The references' had like inputs, and are left out with their warnings. The first steps were stopped after six on purpose, which the DFT code can call a failure.", "run_times": ["relaxations with a learned potential, and not DFT (154 atoms): 20 s on one shared H100.", "search for poses with the learned potential PET-MAD-S 1.6.0 and D3 (154 atoms): 1,543 s on 16 vCPUs (AMD EPYC).", "r²SCAN+rVV10 first steps from several poses in the DFT code, 4 runs (154 atoms): 181 to 465 s each on 8 vCPUs (AMD EPYC).", "r²SCAN+rVV10 relaxation, 5 runs (154 atoms): 35 to 352 s each on 8 vCPUs (AMD EPYC).", "r²SCAN+rVV10 single point, 4 runs (154 atoms): 134 to 190 s each on 8 vCPUs (AMD EPYC).", "rev-vdW-DF2 and RPBE single points, 2 runs (154 atoms): 59 s each on 8 vCPUs (AMD EPYC).", "HSE06 single point, 2 runs (154 atoms): 13 to 20 s each on one H200.", "ωB97M-V single point, 2 runs (154 atoms): 23 to 24 s each on one H200."]}